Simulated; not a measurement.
{"material": "amorphous SiO₂/largely crystalline HfO₂ with an oxide layer of 75% Tl and 25% Ti", "family": "dipole layers between amorphous silica and largely crystalline hafnia", "design": {"dopant": "Tl", "codopant": "Ti", "share": 25}, "added_cations_1e14_per_cm2": {"Ti": 1.81, "Tl": 5.44}, "method": "Learned potentials made this structure. NEP89 quenched the two films, and PET-MAD relaxed them, and then, with every mass set to 25 u, melted the middle of the stack at 5000 K, held it at 3200 K for 4.5 ps, cooled it to 1400 K in 9 ps and then to 100 K, and relaxed it. r²SCAN at 500 eV (PAW, Γ point, dipole correction) then relaxed it for up to 12 steps, towards 0.12 eV/Å. Atoms tagged 0 stayed where the potentials put them, and those tagged 2 moved as one body. The undoped stacks' and crystalline oxides' values were calculated beforehand in the DFT code, with the same PAW files. A threshold shift is the vacuum step of a blank, which is the same stack with a layer of HfO₂, less this stack's.", "check_against_measurements": "This method missed its check: for six elements, differences between mean shifts were 0.32 V off, where 0.25 was allowed and predicting no change gives 0.44. That supports a large change's direction, and not its size. The other quantities are unchecked. Measured with Ti alone, in other stacks: about +0.25 V for 1 nm of its oxide (Maeng et al., Applied Physics Letters 96, 082905, 2010). No measured shift was compared for Tl.", "limits": "There is no silicon channel, gate metal or fixed charge, and the layer was put at the interface by hand. The potentials have no explicit long-range electrostatics. PET-MAD's energies favour large dipoles more than r²SCAN's do, so it probably exaggerates differences between layers. The slab's free faces can set its gap. The melt's height is fixed by an assumed volume for each oxide, which the added thickness mostly repeats.", "note": "This is one small glass. Its step scatters from glass to glass by 0.6 to 1.2 V, depending on the layer, so only the mean of many is a prediction. A state's shares are as the DFT code divides it among the atoms, and another division would give other shares.", "zero_of_the_shifts": "The blank only adds HfO₂ to HfO₂, which should shift nothing, yet its vacuum step lies 0.26 ± 0.05 V from that of the stack with no layer, for an unknown cause. So the zero of these shifts is unsure by about that much, and those from the blank were mostly more negative than the measured ones.", "threshold_shift_of_all_cells_V": {"mean": -0.962, "standard_error": 0.072, "cells": 125, "mean_from_the_stack_with_no_layer": -0.69}, "r2SCAN": {"vacuum_step_hafnia_less_silica_eV": -0.64, "slab_gap_eV": 3.319, "highest_filled_state_shares": {"Si": 0.03, "O": 0.62, "Hf": 0.0, "Tl": 0.34, "Ti": 0.0}, "lowest_empty_state_shares": {"Si": 0.01, "O": 0.24, "Hf": 0.04, "Tl": 0.07, "Ti": 0.64}, "threshold_shift_V": -1.138, "largest_force_left_eV_per_angstrom": 0.193, "dopants": {"Ti": {"effective_coordination_number": 4.38, "oxygen_bond_angstrom": 1.864, "share_of_its_oxygens_on_Si": 0.44, "share_of_its_oxygens_on_Hf": 0.56}, "Tl": {"effective_coordination_number": 3.83, "oxygen_bond_angstrom": 2.709, "share_of_its_oxygens_on_Si": 0.6, "share_of_its_oxygens_on_Hf": 0.45}}, "Si_O_Si_bridges": 44, "oxygens_on_one_Si": 8, "O_O_bonds": 0}, "structure_from_the_learned_potentials": {"cell_angstrom": [10.5, 10.5, 29.0], "elements": "Si O O Si O O O O O O O O O O Si O O O O Si O Si O Si O O O Si O O Si O Si Si O O O O O Si O O Si Si Si Si Si O O O O O O Si Si O O O Si Si Si Si O O O O O O Si Si O O O O O Hf O O Hf Hf O O O Hf Hf O Hf O Hf O O Hf O O O O O O O O O O Hf Hf O Hf O Hf Hf Hf O O Hf O O O O O O O O Hf O O O O O O Hf O O Hf O Hf Hf O Hf O Hf Hf Hf O O O Tl Tl Tl Tl O O Ti Tl Tl O O O O Ti O", "tags": "011000001100101101111111010100100110011011101011111001101100001100000110122221121212221222111222221221211121111121112211121121211222111122212122111111111111111", "positions_angstrom": [[5.218, 5.362, 7.981], [1.023, 10.357, 12.089], [8.363, 5.357, 9.949], [4.324, 3.213, 6.092], [1.137, 1.319, 5.908], [6.629, 0.207, 6.11], [0.399, 10.289, 8.062], [4.559, 6.758, 7.422], [0.605, 4.703, 9.475], [3.928, 4.476, 16.13], [2.836, 3.386, 5.45], [2.194, 7.564, 6.638], [9.195, 9.29, 11.895], [7.838, 1.337, 8.227], [1.527, 3.358, 9.316], [0.649, 8.532, 10.238], [4.456, 1.588, 6.22], [8.854, 9.295, 9.293], [5.873, 7.797, 12.993], [10.426, 2.148, 14.678], [5.649, 5.342, 9.52], [4.109, 10.083, 9.368], [6.881, 8.837, 10.823], [6.885, 4.783, 10.404], [0.028, 6.51, 5.489], [9.266, 0.954, 14.906], [10.154, 7.907, 7.643], [0.303, 8.922, 11.834], [5.563, 3.87, 5.216], [4.366, 4.037, 7.514], [3.292, 5.243, 14.848], [4.326, 9.26, 6.269], [7.028, 4.199, 5.918], [9.519, 4.641, 9.035], [0.643, 7.84, 12.938], [3.38, 8.829, 8.634], [7.637, 2.713, 6.126], [4.549, 9.601, 10.872], [2.03, 4.562, 14.154], [1.472, 2.885, 6.186], [2.947, 1.508, 12.255], [4.642, 6.993, 11.2], [5.469, 8.412, 11.473], [0.607, 7.782, 6.319], [2.032, 0.494, 13.177], [0.201, 0.11, 6.44], [8.215, 9.733, 10.691], [6.527, 5.27, 11.928], [1.003, 2.113, 10.272], [9.076, 2.436, 18.308], [3.122, 0.783, 9.684], [1.792, 2.91, 7.778], [9.182, 0.542, 6.129], [5.342, 6.261, 12.531], [8.012, 2.078, 9.628], [9.522, 5.233, 7.539], [2.816, 9.829, 13.952], [4.518, 5.444, 13.632], [10.381, 8.952, 8.875], [7.81, 1.194, 6.626], [5.103, 0.162, 6.662], [3.623, 8.076, 7.208], [9.252, 3.052, 9.226], [6.93, 3.15, 10.257], [5.194, 0.178, 8.27], [0.514, 9.245, 5.605], [6.644, 5.122, 7.213], [0.252, 3.848, 5.713], [9.777, 5.136, 5.952], [2.568, 1.863, 10.735], [2.933, 6.823, 15.136], [8.309, 4.967, 5.23], [0.352, 2.072, 19.87], [5.541, 8.621, 21.96], [5.543, 5.902, 21.775], [2.045, 7.156, 23.357], [2.044, 5.903, 21.775], [7.424, 2.624, 16.394], [9.076, 6.214, 19.603], [5.539, 1.901, 23.348], [5.64, 7.672, 18.06], [3.79, 0.608, 23.713], [3.831, 10.084, 20.119], [7.29, 9.739, 22.246], [0.292, 4.494, 22.263], [2.039, 3.376, 21.966], [3.85, 8.855, 18.437], [7.288, 3.048, 23.783], [9.038, 1.901, 23.351], [9.041, 3.379, 21.97], [9.814, 3.257, 13.703], [3.761, 3.719, 18.206], [7.236, 2.067, 19.873], [7.29, 8.303, 23.779], [2.035, 0.653, 21.762], [9.045, 5.907, 21.781], [9.038, 0.654, 21.762], [2.043, 8.623, 21.959], [3.869, 7.34, 19.895], [0.289, 3.048, 23.784], [5.54, 0.65, 21.761], [5.705, 4.968, 18.109], [3.791, 4.491, 22.255], [2.104, 1.044, 19.643], [0.276, 4.76, 20.103], [5.592, 6.236, 19.674], [3.793, 8.305, 23.778], [2.093, 6.211, 19.637], [7.236, 3.549, 18.435], [0.372, 3.559, 18.403], [7.304, 4.782, 20.126], [3.814, 4.808, 19.981], [5.542, 7.155, 23.358], [5.592, 10.188, 18.185], [7.337, 7.332, 19.905], [2.127, 2.444, 18.036], [7.288, 0.606, 23.718], [3.795, 5.86, 23.73], [5.422, 2.478, 18.095], [7.404, 10.016, 20.136], [3.73, 9.161, 16.384], [3.792, 9.739, 22.242], [3.767, 2.157, 19.892], [1.93, 4.926, 18.104], [7.292, 5.86, 23.736], [2.074, 10.134, 18.257], [9.042, 8.626, 21.968], [0.082, 9.985, 19.95], [9.05, 0.927, 19.715], [5.542, 3.375, 21.964], [0.299, 5.86, 23.738], [2.038, 1.901, 23.35], [9.022, 4.895, 18.094], [5.457, 1.063, 19.66], [7.283, 8.86, 18.515], [9.037, 7.869, 18.063], [0.293, 9.741, 22.244], [0.287, 0.606, 23.719], [9.044, 7.158, 23.364], [0.49, 8.732, 18.261], [7.291, 4.493, 22.26], [10.427, 2.673, 16.257], [3.789, 3.049, 23.779], [0.296, 8.304, 23.777], [4.379, 1.052, 15.855], [10.404, 5.366, 14.909], [9.188, 8.586, 14.778], [7.446, 2.685, 13.599], [0.793, 8.797, 16.133], [8.04, 0.871, 10.731], [8.777, 1.545, 16.634], [1.837, 5.804, 11.919], [6.161, 6.187, 16.028], [8.618, 0.001, 17.795], [0.332, 7.283, 19.763], [1.312, 1.431, 14.277], [2.173, 7.615, 18.113], [2.432, 8.57, 15.33], [2.972, 3.384, 10.152]]}, "structure_after_r2SCAN": {"cell_angstrom": [10.5, 10.5, 29.0], "elements": "Si O O Si O O O O O O O O O O Si O O O O Si O Si O Si O O O Si O O Si O Si Si O O O O O Si O O Si Si Si Si Si O O O O O O Si Si O O O Si Si Si Si O O O O O O Si Si O O O O O Hf O O Hf Hf O O O Hf Hf O Hf O Hf O O Hf O O O O O O O O O O Hf Hf O Hf O Hf Hf Hf O O Hf O O O O O O O O Hf O O O O O O Hf O O Hf O Hf Hf O Hf O Hf Hf Hf O O O Tl Tl Tl Tl O O Ti Tl Tl O O O O Ti O", "tags": "011000001100101101111111010100100110011011101011111001101100001100000110122221121212221222111222221221211121111121112211121121211222111122212122111111111111111", "positions_angstrom": [[5.218, 5.362, 7.981], [1.361, 10.294, 12.171], [8.434, 5.404, 9.937], [4.324, 3.213, 6.092], [1.137, 1.319, 5.908], [6.629, 0.207, 6.11], [0.399, 10.289, 8.062], [4.559, 6.758, 7.422], [0.677, 4.78, 9.453], [4.623, 5.007, 16.179], [2.836, 3.386, 5.45], [2.194, 7.564, 6.638], [9.429, 9.484, 11.91], [7.838, 1.337, 8.227], [1.584, 3.427, 9.304], [0.732, 8.585, 10.2], [4.456, 1.588, 6.22], [8.879, 9.304, 9.346], [6.0, 7.983, 12.981], [11.103, 2.654, 14.451], [5.673, 5.363, 9.511], [4.09, 10.103, 9.34], [6.975, 9.166, 10.959], [6.943, 4.852, 10.37], [0.028, 6.51, 5.489], [9.738, 1.722, 14.822], [10.154, 7.907, 7.643], [0.494, 8.948, 11.818], [5.563, 3.87, 5.216], [4.366, 4.037, 7.514], [3.814, 5.865, 15.069], [4.326, 9.26, 6.269], [7.028, 4.199, 5.918], [9.592, 4.687, 9.036], [0.74, 7.779, 12.844], [3.38, 8.829, 8.634], [7.637, 2.713, 6.126], [4.575, 9.717, 10.848], [2.332, 5.456, 14.699], [1.472, 2.885, 6.186], [3.238, 1.56, 12.085], [4.847, 7.161, 11.144], [5.57, 8.614, 11.485], [0.607, 7.782, 6.319], [2.442, 0.55, 13.118], [0.201, 0.11, 6.44], [8.386, 9.89, 10.756], [6.652, 5.403, 11.884], [1.085, 2.223, 10.33], [10.03, 3.516, 18.181], [3.04, 0.772, 9.56], [1.792, 2.91, 7.778], [9.182, 0.542, 6.129], [5.522, 6.447, 12.488], [8.089, 2.148, 9.581], [9.522, 5.233, 7.539], [3.349, 9.99, 13.9], [4.708, 5.696, 13.627], [10.381, 8.952, 8.875], [7.81, 1.194, 6.626], [5.103, 0.162, 6.662], [3.623, 8.076, 7.208], [9.335, 3.094, 9.159], [7.006, 3.22, 10.207], [5.194, 0.178, 8.27], [0.514, 9.245, 5.605], [6.644, 5.122, 7.213], [0.252, 3.848, 5.713], [9.777, 5.136, 5.952], [2.683, 1.915, 10.632], [3.963, 7.474, 15.414], [8.309, 4.967, 5.23], [1.205, 3.223, 19.939], [6.452, 9.789, 21.921], [6.453, 7.07, 21.737], [2.955, 8.325, 23.318], [2.954, 7.071, 21.737], [8.294, 3.729, 16.351], [9.968, 7.35, 19.566], [6.45, 3.069, 23.31], [6.556, 8.764, 18.029], [4.7, 1.776, 23.675], [4.738, 11.216, 20.066], [8.201, 10.907, 22.207], [1.202, 5.662, 22.224], [2.949, 4.544, 21.928], [4.772, 9.974, 18.387], [8.199, 4.216, 23.744], [9.949, 3.069, 23.312], [9.952, 4.548, 21.931], [10.691, 3.724, 13.337], [4.614, 4.725, 18.263], [8.157, 3.215, 19.783], [8.201, 9.471, 23.74], [2.945, 1.821, 21.723], [9.956, 7.075, 21.743], [9.949, 1.822, 21.724], [2.954, 9.791, 21.92], [4.773, 8.478, 19.836], [1.2, 4.216, 23.746], [6.45, 1.818, 21.722], [6.544, 6.035, 18.047], [4.702, 5.659, 22.217], [2.945, 2.119, 19.603], [1.174, 5.923, 20.097], [6.495, 7.325, 19.614], [4.703, 9.473, 23.739], [3.034, 7.34, 19.6], [8.121, 4.656, 18.335], [1.247, 4.692, 18.498], [8.218, 5.928, 20.041], [4.729, 5.943, 19.991], [6.453, 8.323, 23.319], [6.499, 11.292, 18.124], [8.229, 8.465, 19.906], [2.91, 3.509, 18.067], [8.199, 1.775, 23.679], [4.705, 7.028, 23.692], [6.318, 3.528, 18.055], [8.275, 11.174, 20.1], [4.665, 10.123, 16.316], [4.703, 10.908, 22.203], [4.643, 3.248, 19.844], [2.854, 6.007, 18.127], [8.203, 7.028, 23.697], [2.98, 11.204, 18.196], [9.953, 9.794, 21.929], [1.018, 11.149, 19.894], [9.949, 2.071, 19.667], [6.452, 4.543, 21.925], [1.21, 7.028, 23.7], [2.949, 3.069, 23.311], [9.972, 5.994, 18.06], [6.368, 2.162, 19.622], [8.179, 9.955, 18.516], [9.924, 8.947, 18.063], [1.204, 10.909, 22.205], [1.197, 1.774, 23.68], [9.955, 8.326, 23.325], [1.388, 9.82, 18.225], [8.202, 5.662, 22.222], [11.226, 3.324, 15.954], [4.7, 4.217, 23.74], [1.207, 9.472, 23.739], [5.652, 2.24, 15.812], [10.546, 5.94, 14.97], [9.941, 9.351, 14.968], [8.278, 3.152, 13.265], [1.571, 9.644, 16.148], [8.27, 1.025, 10.737], [9.589, 2.541, 16.558], [1.962, 5.602, 12.187], [6.655, 7.392, 15.843], [9.509, 1.059, 17.792], [1.272, 8.41, 19.707], [1.789, 1.596, 14.164], [3.11, 8.694, 17.976], [3.314, 9.208, 15.619], [3.088, 3.416, 10.019]]}, "run_times": ["melt and quench of 2 cells with the learned potential PET-MAD, 64 runs (159 atoms): 1,997 to 5,311 s each on 4 vCPUs (AMD EPYC, Intel Xeon).", "r²SCAN relaxation, 125 runs (159 atoms): 112 to 1,273 s each on 16 vCPUs (AMD EPYC, Intel Xeon).", "HSE06 single point, 4 runs (159 atoms): 459 to 720 s each on 16 vCPUs (AMD EPYC)."]}